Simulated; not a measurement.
{"formula": "C10H10AuCl5N2", "space_group": "Ibam", "property": "orbital make-up of the electronic states", "method": {"name": "r²SCAN+rVV10, with Löwdin's projections of the states", "program": "our DFT code", "known_error": "In our tests on 61 crystals, our DFT code and VASP agreed within 0.05 eV on a centre and 1 point on a share nine times in ten, but another choice of orbitals often changes a share by 10 to 60% of itself, and typically moves a centre by 0.1 eV, or by 0.3 for an early metal's d and 0.7 for a metal's p."}, "notes": ["Our DFT code projects the states on free atoms' orbitals, made orthogonal by Löwdin's method, and our own script averages over energy, so counts and shares are approximate.", "A shell's centre is the mean energy of the middle 80% of its filled states, over all its element's atoms, and its marks are the means around their 10% and 90% points. Its count includes its share of the bonds, so a formally empty shell has one too.", "Energies are from the valence-band top, and states are counted down to −12 eV. A shell may have gaps between its marks, so its centre is a mean and needn't be a level. Weight in a distant band can pull a mark far out, and the centre too.", "The shares of the highest filled and the lowest empty state are means over any states that are degenerate with them. Those within 0.3 eV can differ, since a flatter band nearby can outweigh that state.", "The rest of the states lies in shells that aren't named, such as most elements' outer s, or in no orbital, as between the atoms. Most metals' empty p shells aren't projected on, so their neighbours' counts and shares take in part of that weight.", "These states are calculated without spin–orbit coupling, which would split Au 5d."], "caution": "Some of these results are doubtful; see the notes after them.", "values": {"filled_shells": {"N 2p": {"electrons_per_atom": 3.4, "centre_eV": -6.54, "lower_mark_eV": -10.7, "upper_mark_eV": -2.2}, "H 1s": {"electrons_per_atom": 0.6, "centre_eV": -6.08, "lower_mark_eV": -9.8, "upper_mark_eV": -3.5}, "Au 5d": {"electrons_per_atom": 9.0, "centre_eV": -3.59, "lower_mark_eV": -5.4, "upper_mark_eV": -0.9}, "C 2p": {"electrons_per_atom": 2.7, "centre_eV": -4.92, "lower_mark_eV": -9.4, "upper_mark_eV": -1.4}, "Cl 3p": {"electrons_per_atom": 5.5, "centre_eV": -1.34, "lower_mark_eV": -4.1, "upper_mark_eV": -0.2}}, "shares_within_0.3_eV_of_the_valence_band_top_percent": {"Cl 3p": 93, "C 2p": 3, "Au 5d": 2, "the rest": 1}, "shares_within_0.3_eV_of_the_conduction_band_bottom_percent": {"Cl 3p": 62, "Au 5d": 32, "C 2p": 2, "the rest": 4}, "shares_of_the_highest_filled_state_percent": {"Cl 3p": 90, "Au 5d": 8, "C 2p": 1, "the rest": 1}, "shares_of_the_lowest_empty_state_percent": {"Cl 3p": 61, "Au 5d": 33, "C 2p": 1, "the rest": 5}}, "structure": {"cell": {"a": 7.552, "b": 12.916, "c": 14.613}, "sites": [["N", "8g", 0, 0.2325, 0.25], ["H", "8g", 0, 0.1511, 0.25], ["H", "16k", 0.1226, 0.2342, 0.1236], ["H", "16k", 0.1248, 0.4288, 0.1173], ["Au", "4c", 0, 0, 0], ["C", "8g", 0, 0.443, 0.25], ["C", "16k", 0.0694, 0.2821, 0.1778], ["C", "16k", 0.0689, 0.3888, 0.1755], ["Cl", "4a", 0, 0, 0.25], ["Cl", "8j", 0.1368, 0.8406, 0], ["Cl", "8j", 0.2303, 0.5828, 0]], "relaxed_in": "r²SCAN+rVV10", "starting_structure": "a measured one from the Crystallography Open Database"}, "ground_state": {"method": "r²SCAN+rVV10", "program": "our DFT code", "energy_above_hull_meV_per_atom": 183, "magnetic_order": "none"}, "notes_on_the_results": {"notes": ["What a shell has below the lowest energy that is counted, as in the 2s bands of N, O and F, is left out, so its count can be short. That limit may run through a band here, so the marks and centres of N 2p may depend on it.", "The remaining notes are on the crystal's structure and ground state.", "In our tests on crystals of molecules, so narrow a gap in r²SCAN+rVV10 was typically 25 to 40% narrower than HSE06's."]}, "run_times": {"this_property": ["Our DFT code, r²SCAN+rVV10 single point with density of states (56 atoms, 4×4×4 k-mesh, 9×9×9 k-mesh for the density of states): 3.8 min on 16 vCPUs (Intel Xeon)."]}}